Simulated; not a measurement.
{"formula": "KZr2(AsO4)3", "space_group": "R-3c", "property": "lattice thermal conductivity", "of": {"temperature_K": 600}, "method": {"name": "the phonons' Boltzmann equation with three-phonon, four-phonon and isotope scattering, and wave-like tunnelling between branches, on forces from r²SCAN", "program": "The DFT code, phono3py 4.13 and FourPhonon 1.3, with our own scripts for the force constants", "known_error": "In our tests near 300 K, some in PBEsol, crystals that were too anharmonic for this method or had imaginary modes came out at 0.3 to 4 times the measured value."}, "notes": ["The crystal is taken as perfectly ordered, and any mixing of its elements on one kind of site, as in a solid solution, would usually lower the conductivity, and greatly if their masses differ widely.", "An element's sites are numbered in the order in which the structure lists them.", "Wavevectors q are in the reciprocal axes of the conventional cell.", "The remaining notes are on the crystal's structure and ground state.", "The gap in r²SCAN is typically 20 to 30% too narrow, by our tests."], "caution": "Some of these results are doubtful; see the notes after them.", "values": {"conductivity_W_per_m_K": null}, "structure": {"cell": {"a": 9.134, "c": 24.494}, "sites": [["K", "6b", 0, 0, 0], ["Zr", "12c", 0, 0, 0.1471], ["As", "18e", 0.2849, 0, 0.25], ["O", "36f", 0.0279, 0.191, 0.9063], ["O", "36f", 0.0411, 0.2038, 0.1946]], "relaxed_in": "r²SCAN", "starting_structure": "a calculated one from the Materials Project"}, "ground_state": {"method": "r²SCAN", "program": "dft", "energy_above_hull_meV_per_atom": 0, "magnetic_order": "none"}, "notes_on_the_results": {"notes": ["The conductivity isn't settled, since at 600 K the calculated widths of its phonons are on average 28.8% of their frequencies, counting none as over 100%, and we trust this perturbation theory only up to 8%. Without four-phonon scattering, whose calculated rates are unsure once they are so high, the mean width would be 11.8%. The fitted force constants give no imaginary phonon.", "The solution itself came to 1.02 W/(m K), as a mean over directions. That and the figures below may be far off, and count as no values. In our tests, crystals that were too anharmonic mostly came out at 0.4 to 0.9 times their measured conductivities, but CuI at 4 times. The force constants were fitted to the forces in 40 randomly displaced supercells, with Born charges found by perturbation theory with r²SCAN.", "By direction, the solution came to 1.02 W/(m K) in the plane of a and b, and 1.04 along c.", "The heat capacity is 2.29 MJ/(m³ K). In displacements as large as classical thermal motion's, the cubic forces are 21% of the harmonic ones. The strongest bonds set that figure, which says little of a loosely held atom. Over all the modes, most of which carry little heat, the phonons' widths are on average 28.8% of their frequencies, and would be 11.8% without four-phonon scattering. Four-phonon collisions make 44% of the scattering of those that carry the heat.", "Half of the heat is carried by phonons below 160 cm⁻¹, and nine tenths below 395, in a spectrum that reaches 1018 and whose widest gap runs from 498 to 819. Half is carried by free paths of over 0.23 nm, in modes that hold 8.8% of the heat capacity. Half is carried by phonons that are faster than 1.6 km/s, and half by those that live longer than 0.16 ps. These medians follow whichever modes still carry the heat, so more scattering can raise them.", "By frequency, in steps of 50 cm⁻¹ from zero, the shares of the heat are 10, 21, 16, 20, 8, 4, 6, 7, 3 and 5%, with 2% above 500. By branch, counted from the lowest at each wavevector, the first 6 carry 4, 4, 1, 1, 3 and 2%, and the other 102 together 85%.", "These are the 8 modes with the largest shares of the heat on this mesh of 225 wavevectors, each with its number of equivalent wavevectors, its frequency, speed and lifetime, and their joint share: branch 2 at q = (0, 1/5, 1/3), ×6, 28 cm⁻¹, 3.1 km/s, 0.53 ps, 1.5%; branch 1 at q = (1/5, 0, 0), ×6, 25 cm⁻¹, 2.9 km/s, 0.38 ps, 1.2%; branch 35 at q = (1/5, 2/5, 1/3), ×12, 202 cm⁻¹, 2.9 km/s, 0.26 ps, 0.8%; branch 1 at q = (1/5, 0, 1/3), ×6, 32 cm⁻¹, 3.4 km/s, 0.21 ps, 0.8%; branch 33 at q = (1/5, 1/5, 2/3), ×12, 185 cm⁻¹, 3.5 km/s, 0.15 ps, 0.7%; branch 35 at q = (2/5, 1/5, 0), ×12, 193 cm⁻¹, 2.6 km/s, 0.23 ps, 0.6%; branch 26 at q = (0, 1/5, 1/3), ×6, 153 cm⁻¹, 4.0 km/s, 0.20 ps, 0.6%; branch 16 at q = (1/5, 1/5, 4/3), ×12, 92 cm⁻¹, 2.6 km/s, 0.22 ps, 0.6%. The modes nearest Γ also stand for the longer waves that the mesh misses, so their shares, and those of the lowest frequencies, depend on the mesh. The four-phonon rates are sampled at random, so the lifetime and share of a mode that is scattered mostly that way can be far off.", "It would be 17% higher without four-phonon scattering, the same with one isotope of each element, and the same by relaxation times. Tunnelling between modes gives 90% of it, or 0.92 W/(m K), which is left out of the shares of the heat above. In grains of 100 nm, whose walls scatter every phonon, it is 1.02 W/(m K), or 100% as much. That includes 0.92 W/(m K) of tunnelling, which was calculated again with the walls' scattering added to the modes' widths. Of the heat in those grains, tunnelling aside, half is carried below 161 cm⁻¹ and nine tenths below 396, and the lowest three branches carry 9%. With tunnelling, the conductivity within such a grain is 1.02 W/(m K) along a, 1.02 along b and 1.04 along c. Tunnelling isn't calculated again for the mean values without four-phonon scattering and with one isotope of each element, but is held at 0.92 W/(m K).", "By the fitted force constants, the lowest optical mode at Γ is 15 cm⁻¹, moving the atoms mostly perpendicular to c, with 98% of its kinetic energy on O (68% on O1 and 30% on O2); and the lowest mode of the waves that double the cell, at q = (0, 1/2, 1), is 18 cm⁻¹, with 56% of its kinetic energy on O (42% on O2 and 14% on O1) and 38% on K. Under 40 cm⁻¹ the fit can be off by tens of cm⁻¹, and can hide a weak instability. A mode can be low because its atoms are heavy, so these shares needn't show which atom is held most loosely.", "At 600 K its phonons are strongly damped. Heat then also shifts their frequencies, which is left out, and can change the value by a third or more. The widths and the four-phonon share may be too high, and the conductivity too low, since the crystal has stiff bonds, with phonons up to 1018 cm⁻¹, and where such bonds swing, as in a molecular ion, this method can overstate four-phonon scattering.", "In its harmonic spectrum, by frozen waves, a mode at Γ or on the zone's boundary is too soft, beside the calculation's noise, to be sure of its frequency or that it's real."]}, "run_times": {"this_property": ["Drawing of randomly displaced supercells: 3 s on 4 vCPUs (AMD EPYC).", "r²SCAN single point, 44 runs: from 10 s (108 atoms, 2 k-points) to 51 s (180 atoms, 4 k-points) on 16 vCPUs (AMD EPYC), summing to 17 min.", "r²SCAN DFPT permittivity and Born charges with their ground state (36 atoms, 16 k-points, further k-points of its own for the field's response): 26 s on 16 vCPUs (AMD EPYC).", "phono3py and FourPhonon, phonon Boltzmann transport with three-phonon scattering and randomly sampled four-phonon processes, after a fit of force constants to given forces (36 atoms, 225 three-phonon q-points): 8.7 min on 16 vCPUs (AMD EPYC).", "Together these used 7.0 vCPU-hours."]}}